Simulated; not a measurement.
{"formula": "Sr2TiRuO6", "space_group": "P4/mmm", "property": "magnetic moments under pressure", "method": {"name": "r²SCAN, from cells of slightly less and more volume with the shape and atoms relaxed, at 0 K", "program": "dft", "known_error": "In our tests of r²SCAN on three strongly magnetic metals, the net moment's fall with pressure was within 12% of the measured one in two of them, but three times too small in YFe₂, and in 29 crystals whose d ln m/d ln V was 1 or more, another meta-GGA found no magnetic order in half, and typically differed by a factor of two in the rest."}, "notes": ["The remaining notes are on the crystal's structure and ground state.", "Without a U, r²SCAN can turn an insulating oxide or halide with moments into a metal.", "r²SCAN can give a metal moments that are too large, or that the real one lacks, and can choose the wrong order."], "caution": "The crystal's structure or ground state is in some doubt; see the notes after the results.", "values": {"log_moment_slope_with_log_volume": 0.26, "hydrostatic_bulk_modulus_GPa": 191}, "structure": {"cell": {"a": 3.915, "c": 7.854}, "sites": [["Sr", "2g", 0, 0, 0.2465], ["Ti", "1c", 0.5, 0.5, 0], ["Ru", "1d", 0.5, 0.5, 0.5], ["O", "2e", 0, 0.5, 0.5], ["O", "2f", 0, 0.5, 0], ["O", "2h", 0.5, 0.5, 0.2465]], "relaxed_in": "r²SCAN", "starting_structure": "a calculated one from the Materials Project"}, "ground_state": {"method": "r²SCAN", "program": "dft", "energy_above_hull_meV_per_atom": 15, "magnetic_order": "ferromagnetic", "kind_of_order_is_decided_in_this_method": false}, "notes_on_the_results": {"notes": ["With 2% less and more volume (steps of 0.02 in ln V), and the shape and atoms relaxed, in the same magnetic order, the pressure changes by +3.99 and −3.65 GPa, which is a bulk modulus of 191 GPa. Each 1% of volume changes a by 0.33% and c by 0.34%.", "The integral of the spin density's size, which is 0.21 μB per atom, changes by −0.51% when squeezed and by +0.53% when stretched, so d ln m/d ln V is 0.26. The net moment changes by −0.006 and +0.006 μB per formula unit.", "The remaining notes are on the crystal's structure and ground state.", "The crystal lies 15 meV per atom above another structure of this formula, one from OQMD in space group Fm-3m.", "The magnetic order is undecided, since the lowest states are too close to rank with confidence.", "The Ru ions lie on a symmetry axis and, by a rough count from the net moment, may have their d level partly filled, and no run started from a Jahn–Teller distortion that alternates from ion to ion. So r²SCAN could have missed a gap that needs such a distortion, or an order of the orbitals or charges.", "The ground state leaves out spin–orbit coupling, which is strong on Ru, and can change or remove the moments, and with them the order and any gap."]}, "run_times": {"this_property": ["r²SCAN relaxation in a fixed cell, 5 runs (10 atoms, 810 k-points, spin-polarised): from 18 s (1 step) to 24 s (4 steps) on 16 vCPUs (Intel Xeon), summing to 1.7 min."]}}